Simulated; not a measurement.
{"formula": "SrWMnP2", "space_group": "I-4m2", "property": "magnetocrystalline anisotropy and orbital moments", "method": {"name": "r²SCAN with spin–orbit coupling, in the projected form, by second variation, summed by tetrahedra", "program": "dft", "known_error": "On 20 ferromagnetic metals in our tests, given their measured structures and orders, it had the measured easy direction for 16 and the anisotropy constant within a factor of two for 10, but another order can reverse its sign. r²SCAN has no unique form for spins that can tilt. On 60 random magnets with small cells, in the DFT code but with smearing, older PAW data and coarser k-meshes, the spin–orbit part in its multicollinear form, which we trust less, differed from the projected form's by a median of 21%, and had the other sign for 6. In the projected form, second variation came within 10% of self-consistent runs for 56 of the 58 of those that had both."}, "notes": ["The anisotropy field is 2K/M, the magnetic hardness is √(K/μ₀M²), and the bound on the energy product is for a coercivity as large as that field.", "With so heavy an element, second variation can be a third off a self-consistent result.", "The anisotropy is for 0 K, and includes the dipolar energy. We haven't tested the orbital moments against measurements.", "The remaining notes are on the crystal's structure and ground state.", "r²SCAN can give a metal moments that are too large, or that the real one lacks, and can choose the wrong order."], "values": {"anisotropy_constant_MJ_per_m3": 3.18, "anisotropy_energy_meV_per_magnetic_atom": 1.9, "easy_axis": "c", "direction_is_clear_of_the_k_point_error": true, "anisotropy_field_T": 21, "magnetic_hardness_parameter": 5.36, "bound_on_the_energy_product_kJ_per_m3": 28, "spin_magnetisation_T": 0.37, "orbital_moments_μB": {"spins along c": {"Sr": -0.003, "W": -0.027, "Mn": 0.088, "P": 0.006}, "spins along [110]": {"Sr": -0.004, "W": 0.041, "Mn": 0.041, "P": 0.002}}}, "structure": {"cell": {"a": 3.915, "c": 12.518}, "sites": [["Sr", "2a", 0, 0, 0], ["W", "2c", 0, 0.5, 0.25], ["Mn", "2d", 0, 0.5, 0.75], ["P", "4e", 0, 0, 0.3614]], "relaxed_in": "r²SCAN", "starting_structure": "a calculated one from the Alexandria database"}, "ground_state": {"method": "r²SCAN", "program": "dft", "energy_above_hull_meV_per_atom": 119, "magnetic_order": "ferromagnetic"}, "notes_on_the_results": {"notes": ["Spin–orbit coupling is added to the collinear state by second variation. In r²SCAN the spin moments within atomic spheres are Sr −0.03, Mn 3.13 μB.", "The easy axis is c. Spins at right angles to it, along [110], cost 1.90 meV per magnetic atom more, so K = 3.18 MJ/m³, to within about 0.11 from the k-points and how they are summed.", "In meV per magnetic atom, the energy along [110] less that along c is made of +1.83 from spin–orbit coupling in second variation with smearing, +0.10 from removing the smearing and −0.03 from the dipolar fields between the atoms (without a sample's shape). Half the change in each element's spin–orbit energy is Sr +0.04, W +1.05, Mn +0.65, P +0.05. That splits what two elements cause together equally between them, and would add up to the first part if second order were exact.", "Orbital moments are means over a site's atoms, projected on orthogonalised (Löwdin) atomic orbitals, in second variation, and positive where parallel to the atom's spin.", "The dipolar part is summed over the spin density of the run without spin–orbit coupling. It leaves out each atom's field on itself, taking an atom to be all the points that lie nearest to it. With touching spheres as the atoms, it would be −0.02 meV per magnetic atom, in place of −0.03.", "In its projected form, r²SCAN sees the spin density only along the direction that is being tested, so a tilt of the spins away from that direction has no exchange field.", "The finest k-mesh has 13,824 points. The directions' energies are summed on it by tetrahedra, which have no smearing but converge more slowly with the k-mesh. The density, the spin and orbital moments and the elements' shares have a Gaussian smearing of 0.1 eV. The PAW data and the cutoff, of 528 eV, are the defaults of the DFT code."]}, "run_times": {"this_property": ["r²SCAN single point (5 atoms, 512 k-points, spin-polarised): 37 s on 4 vCPUs (Intel Xeon).", "NumPy and SciPy, dipolar sum over the spin density: 4 s on 4 vCPUs (Intel Xeon).", "r²SCAN single point with force-theorem magnetic anisotropy, continued from the converged state, 3 runs (5 atoms, 512 k-points, spin-polarised): from 67 s to 7.9 min (13,824-point k-mesh for the non-self-consistent bands) on 4 vCPUs (Intel Xeon), summing to 12 min.", "Together these used 53 vCPU-minutes."]}}